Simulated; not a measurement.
{"formula": "Ti5AuGa2", "space_group": "I4/mcm", "property": "Bader charges", "method": {"name": "r²SCAN, with Bader's analysis of an all-electron density by linearised augmented plane waves (LAPW), on the structure that was relaxed by PAW", "program": "The DFT code, after a first analysis in the DFT code", "known_error": "LAPW is used since a first analysis by PAW showed a very flat density between the atoms. There a small change of the density can create, remove or multiply the electrons outside the atoms, and the DFT code warns that even a small error or strain can change an atom's charge by over 1 e. We give no figure for LAPW's own error, and these values are for one functional, one volume and one k-mesh, and for its default basis. A larger basis can still change or remove a faint maximum."}, "notes": ["Sites are numbered by element in the order of the structure's list, and are given only where an element's atoms differ by 0.05 e or more.", "A Bader charge is not an oxidation state: in a salt it's usually smaller, and in an alloy it also counts how the atoms share the space.", "Our own script averages the atoms' charges, and gives any maximum of the density on a bond between two like atoms of a non-metal or metalloid to those atoms.", "Electrons between the atoms, as in an electride, count as an atom's unless the density has a maximum there.", "The values leave out spin–orbit coupling.", "The remaining notes are on the crystal's structure and ground state.", "r²SCAN can give a metal moments that are too large, or that the real one lacks, and can choose the wrong order."], "caution": "The crystal's structure or ground state is in some doubt; see the notes after the results.", "values": {"mean_charges_e": {"Ti": 1.08, "Au": -2.36, "Ga": -1.48}, "charges_of_unlike_sites_e": {"Ti1": 1.26, "Ti2": 1.04}, "mean_basin_volumes_Å3": {"Ti": 12.4, "Au": 28.0, "Ga": 21.6}, "electrons_outside_the_atoms_per_formula_unit": 0.1}, "structure": {"cell": {"a": 6.935, "c": 11.14}, "sites": [["Ti", "4c", 0, 0, 0], ["Ti", "16l", 0.1582, 0.6582, 0.1567], ["Au", "4a", 0, 0, 0.25], ["Ga", "8h", 0.362, 0.862, 0]], "relaxed_in": "r²SCAN", "starting_structure": "a calculated one from the Alexandria database"}, "ground_state": {"method": "r²SCAN", "program": "dft", "energy_above_hull_meV_per_atom": 68, "magnetic_order": "antiferromagnetic"}, "notes_on_the_results": {"notes": ["The density has maxima away from the nuclei, whose 0.10 electrons per formula unit belong to no atom.", "Those maxima are faint: on the way to a nearby nucleus the density falls by at most 0.28%. The charges of a formula unit's atoms add up to the electrons outside the atoms, and so depend on them too.", "No other run in this record confirms LAPW's figures.", "The LAPW run was spin-polarised, and its cell of 16 atoms ended with an absolute magnetisation of 9.69 μB, for the first analysis's 9.59.", "The remaining notes are on the crystal's structure and ground state.", "In its magnetic order, a distortion strains the crystal by up to 0.2%, which is averaged out in the structure that is given."]}, "run_times": {"this_property": ["r²SCAN single point with Bader charges (16 atoms, 300 k-points, spin-polarised): 94 s on 16 vCPUs (Intel Xeon).", "r²SCAN all-electron LAPW single point with Bader charges (16 atoms, 300 k-points, spin-polarised): 16 min on 16 vCPUs (Intel Xeon).", "Together these used 4.6 vCPU-hours."]}}